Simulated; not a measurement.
{"material": "SrZr₀.₂₅Ti₀.₇₅O₃/LaAl₀.₇₅Y₀.₂₅O₃ on SrTiO₃(001)", "family": "junctions of perovskite oxides", "design": {"substrate": "SrTiO3", "face": "001", "first": "SrZr0.25Ti0.75O3", "second": "LaAl0.75Y0.25O3"}, "junction": "SrZr₀.₂₅Ti₀.₇₅O₃/LaAl₀.₇₅Y₀.₂₅O₃ on SrTiO₃(001)", "structure": "perovskite", "substrate": "SrTiO₃", "face": "(001)", "method": {"program": "dft", "version": "0.2.0 for most permittivities and relaxations of superlattices", "settings": "PAW at 520 eV. Each layer is relaxed in r²SCAN as a strained bulk crystal. Its band edges are those of a dielectric-dependent hybrid, which is PBE0 with its share of exact exchange set once to the inverse of the layer's electronic permittivity in r²SCAN. r²SCAN adds the shifts from a finer k-mesh and from spin–orbit coupling. The potentials at the atoms of an r²SCAN superlattice line up the two layers, whose middles are held while the interfaces relax, and the barriers are the mean of its two interfaces'."}, "check_against_measurements": {"summary": "The barrier for holes was compared with five measured junctions (Schafranek et al., 2011; Treske et al., 2015; Baniecki et al., 2017; Kim et al., 2019; Hoffmann et al., 2026), which are too few for a verdict. Two of the five are photoemission values that their authors think 0.3 and 0.4 eV too small, and two more junctions were left out since laboratories disagree. Its mean error was 0.58 eV in a value, more than the measured values' mean size of 0.34 eV, and 0.43 eV in a change between two junctions, which beats predicting no change (0.73 eV) only through one of the five. Two barriers calculated as 1.1 eV were measured as 0.16 and 0.30 eV, and one calculated as −0.54 eV as 0.15 eV. HSE06, which hadn't been chosen beforehand, did better on the same five, with 0.37 eV in a value and 0.16 eV in a change. The barrier for electrons did worse than predicting no change, with a mean error of 1.2 eV on six junctions, whose values were derived from valence offsets and gaps, or from tunnelling fits that their authors call underestimates (Kim et al., 2017 and 2019; Cho et al., 2021). Alloys and the gaps are unchecked.", "properties": {"barrier for holes": {"bar": "missed, with too few cases, an error in a change of 0.43 eV, against a bar of 0.35 and 0.73 for predicting no change, and an error in a value of 0.58 eV, against a bar of 0.17", "least_change_taken_as_resolved": "0.75 eV"}}, "failed": {"barrier for electrons": "an error in a change of 0.83 eV, against a bar of 0.13 and 0.27 for predicting no change"}}, "warnings": "An alloy is one small ordered cell, the interfaces are undoped, and the atoms don't vibrate. Whether a layer could be grown, or would relax its strain, separate or take another structure, is untested. Each bulk layer keeps a centre of inversion, so a ferroelectric is calculated unpolarised. The superlattice's free planes can polarise. In five junctions with a titanate, barring their moves in the plane changed the r²SCAN line-up by up to 0.05 eV. Relaxed in the DFT code's r²SCAN, eleven alloys' lattice constants lay from 0.1% below to 0.8% above the interpolated ones, so an alloy's strains can be out by that much. Two B cations in equal amounts are in rock-salt order, whose gap may be far from a random alloy's. The layers share an AO plane at one interface and a BO₂ plane at the other, and the barriers are the mean of the two. Those planes leave no charge even where the cations' valences differ, so any electron gas is left out.", "definitions": "The barrier for electrons is the second layer's conduction edge less the first's, and that for holes is the first's valence edge less the second's. Of the four methods, the last is the result, and the only one that the check against measurements speaks of. The substrate only sets the lattice in the plane. Strain is positive under tension, against a lattice that in an alloy is interpolated linearly between calculated ones.", "barriers_from_the_first_layer_into_the_second_eV": {"r²SCAN": {"electrons": 2.627, "holes": -0.342}, "HSE06": {"electrons": 2.599, "holes": -0.274}, "dielectric-dependent hybrid": {"electrons": 2.736, "holes": -0.075}, "that hybrid with spin–orbit coupling": {"electrons": 2.74, "holes": -0.073}}, "calculated_alignment": "between straddling and staggered, as one barrier is under 0.1 eV", "layers": [{"material": "SrZr₀.₂₅Ti₀.₇₅O₃", "is_an_ordered_model_of_an_alloy": true, "strains_along_the_cell_vectors_in_the_plane_percent": [-1.29, -1.29], "principal_strains_in_the_plane_percent": [-1.29, -1.29], "strain_along_the_growth_percent": 1.5, "mean_bonds_A": {"Zr–O": 2.066, "Ti–O": 1.961}, "mean_B_O_B_angles_degrees": {"in the plane": 164.4, "across the plane": 180.0}, "electronic_permittivity_r2scan": 5.23, "share_of_exact_exchange": 0.191, "orbitals_of_the_edges_r2scan": {"valence": {"O 2p": 0.995}, "conduction": {"Ti 3d": 0.998}}, "gap_eV": {"r²SCAN": 2.454, "HSE06": 3.543, "dielectric-dependent hybrid": 3.744, "that hybrid with spin–orbit coupling": 3.737}, "structure_before_relaxing_A": {"symbols": ["O", "O", "O", "O", "O", "O", "O", "O", "O", "O", "O", "O", "Zr", "Ti", "Ti", "Ti", "Sr", "Sr", "Sr", "Sr"], "cell": [[5.524, 0.0, 0.0], [0.0, 5.524, 0.0], [0.0, 0.0, 7.97573]], "positions": [[1.2429, 1.5191, -0.199392], [4.0049, 1.2429, 0.199392], [1.5191, 4.2811, -0.199392], [4.2811, 4.0049, 0.199392], [0.276202, 0.0, 1.993933], [2.485798, 2.762, 1.993933], [1.2429, 1.5191, 4.187257], [4.0049, 1.2429, 3.788473], [1.5191, 4.2811, 4.187257], [4.2811, 4.0049, 3.788473], [-0.276202, 0.0, 5.981798], [3.038202, 2.762, 5.981798], [0.0, 0.0, 0.0], [2.762, 2.762, 0.0], [0.0, 0.0, 3.987865], [2.762, 2.762, 3.987865], [2.762, 0.0, 1.993933], [0.0, 2.762, 1.993933], [2.762, 0.0, 5.981798], [0.0, 2.762, 5.981798]]}, "structure_after_relaxing_A": {"symbols": ["O", "O", "O", "O", "O", "O", "O", "O", "O", "O", "O", "O", "Zr", "Ti", "Ti", "Ti", "Sr", "Sr", "Sr", "Sr"], "cell": [[5.524, 0.0, 0.0], [0.0, 5.524, 0.0], [-3e-06, -6.4e-05, 8.032867]], "positions": [[1.136421, 1.719562, 8.032542], [3.804376, 1.136423, 0.000415], [1.719621, 4.387513, 8.032452], [4.387575, 3.804374, 0.000325], [0.000551, -8.6e-05, 2.076974], [2.761476, 2.762093, 2.030504], [1.470504, 1.292561, 4.016728], [4.231402, 1.47047, 4.016021], [1.292595, 4.053466, 4.016846], [4.053493, 4.231375, 4.016139], [5.523446, 2.3e-05, 5.955893], [2.76252, 2.761844, 6.002363], [0.0, -0.0, 0.0], [2.762, 2.762, 0.0], [-2e-06, -3.2e-05, 4.016433], [2.761998, 2.761968, 4.016433], [2.761922, -6e-05, 2.084478], [7.1e-05, 2.761968, 2.084469], [2.762074, -4e-06, 5.948389], [-7.5e-05, 2.761968, 5.948398]]}}, {"material": "LaAl₀.₇₅Y₀.₂₅O₃", "is_an_ordered_model_of_an_alloy": true, "strains_along_the_cell_vectors_in_the_plane_percent": [0.04, 0.04], "principal_strains_in_the_plane_percent": [0.04, 0.04], "strain_along_the_growth_percent": 0.94, "mean_bonds_A": {"Al–O": 1.936, "Y–O": 2.175}, "mean_B_O_B_angles_degrees": {"in the plane": 158.1, "across the plane": 160.2}, "electronic_permittivity_r2scan": 4.4, "share_of_exact_exchange": 0.227, "orbitals_of_the_edges_r2scan": {"valence": {"O 2p": 0.948, "Y 4p": 0.006, "La 5p": 0.011, "La 5d": 0.017, "La 4f": 0.015}, "conduction": {"O 2s": 0.031, "O 2p": 0.055, "Y 4d": 0.008, "La 5d": 0.556, "La 4f": 0.349}}, "gap_eV": {"r²SCAN": 4.739, "HSE06": 5.867, "dielectric-dependent hybrid": 6.405, "that hybrid with spin–orbit coupling": 6.404}, "structure_before_relaxing_A": {"symbols": ["O", "O", "O", "O", "O", "O", "O", "O", "O", "O", "O", "O", "Al", "Al", "Al", "Y", "La", "La", "La", "La"], "cell": [[5.524, 0.0, 0.0], [0.0, 5.524, 0.0], [0.0, 0.0, 7.807303]], "positions": [[1.2429, 1.5191, -0.19519], [4.0049, 1.2429, 0.19519], [1.5191, 4.2811, -0.19519], [4.2811, 4.0049, 0.19519], [0.27619, 0.0, 1.951826], [2.48581, 2.762, 1.951826], [1.2429, 1.5191, 4.098842], [4.0049, 1.2429, 3.708462], [1.5191, 4.2811, 4.098842], [4.2811, 4.0049, 3.708462], [-0.27619, 0.0, 5.855478], [3.03819, 2.762, 5.855478], [0.0, 0.0, 0.0], [2.762, 2.762, 0.0], [0.0, 0.0, 3.903652], [2.762, 2.762, 3.903652], [2.762, 0.0, 1.951826], [0.0, 2.762, 1.951826], [2.762, 0.0, 5.855478], [0.0, 2.762, 5.855478]]}, "structure_after_relaxing_A": {"symbols": ["O", "O", "O", "O", "O", "O", "O", "O", "O", "O", "O", "O", "Al", "Al", "Al", "Y", "La", "La", "La", "La"], "cell": [[5.524, 0.0, 0.0], [0.0, 5.524, 0.0], [-0.009421, 0.069763, 7.882294]], "positions": [[1.377242, 1.430141, 7.623683], [4.162093, 1.383764, 0.21882], [1.352486, 4.209999, 7.663473], [4.137337, 4.163622, 0.258611], [0.348411, 0.084606, 1.904358], [2.433831, 2.761763, 1.794192], [0.937562, 1.626847, 4.188165], [3.945775, 0.991507, 3.679326], [1.568804, 4.602255, 4.202967], [4.577017, 3.966916, 3.694128], [5.166168, -0.014844, 5.977936], [3.080748, 2.832, 6.088102], [0.0, -0.0, -0.0], [2.762, 2.762, 0.0], [-0.00471, 0.034881, 3.941147], [2.75729, 2.796881, 3.941147], [2.765345, -0.028547, 1.866879], [-0.008903, 2.687828, 1.879605], [2.749234, 0.098309, 6.015415], [-0.000518, 2.905934, 6.002688]]}}], "superlattice": {"thicknesses_A": {"LaAl₀.₇₅Y₀.₂₅O₃": 21.7, "SrZr₀.₂₅Ti₀.₇₅O₃": 26.1}, "atoms_held": [1, 3, 6, 8, 11, 14, 17, 20, 23, 26, 29, 31, 34, 36, 39, 42, 45, 48, 51, 53, 56, 59, 63, 66, 70, 73, 76, 79, 82, 85, 89, 92, 95, 98, 102, 105, 108, 111, 115, 118], "structure_before_relaxing_A": {"symbols": ["O", "O", "O", "O", "O", "O", "O", "O", "O", "O", "O", "O", "O", "O", "O", "O", "O", "O", "O", "O", "O", "O", "O", "O", "O", "O", "O", "O", "O", "O", "O", "O", "O", "Al", "Al", "Al", "Al", "Al", "Al", "Al", "Al", "Y", "Y", "Y", "La", "La", "La", "La", "La", "La", "La", "La", "La", "La", "La", "O", "O", "O", "O", "O", "O", "O", "O", "O", "O", "O", "O", "O", "O", "O", "O", "O", "O", "O", "O", "O", "O", "O", "O", "O", "O", "O", "O", "O", "O", "O", "O", "O", "O", "O", "O", "O", "O", "O", "Zr", "Zr", "Zr", "Ti", "Ti", "Ti", "Ti", "Ti", "Ti", "Ti", "Ti", "Ti", "Ti", "Sr", "Sr", "Sr", "Sr", "Sr", "Sr", "Sr", "Sr", "Sr", "Sr", "Sr", "Sr", "Sr"], "cell": [[5.524, 0.0, 0.0], [0.0, 5.524, 0.0], [-0.025918, 0.19164, 47.783126]], "positions": [[1.360745, 1.552018, 47.524515], [1.377242, 1.430141, 7.623683], [1.367821, 1.499904, 15.505977], [4.152672, 1.453527, 8.101114], [4.143251, 1.52329, 15.983408], [1.335989, 4.331876, 47.564305], [1.352486, 4.209999, 7.663473], [1.343065, 4.279762, 15.545767], [4.127916, 4.233385, 8.140905], [4.118495, 4.303148, 16.023199], [0.348411, 0.084606, 1.904358], [0.33899, 0.154369, 9.786652], [0.329569, 0.224132, 17.668946], [2.433831, 2.761763, 1.794192], [2.42441, 2.831526, 9.676486], [2.414989, 2.901289, 17.55878], [0.937562, 1.626847, 4.188165], [0.928141, 1.69661, 12.070459], [0.91872, 1.766373, 19.952753], [3.945775, 0.991507, 3.679326], [3.936354, 1.06127, 11.56162], [3.926933, 1.131033, 19.443914], [1.568804, 4.602255, 4.202967], [1.559383, 4.672018, 12.085261], [1.549962, 4.741781, 19.967555], [4.577017, 3.966916, 3.694128], [4.567596, 4.036679, 11.576422], [4.558175, 4.106442, 19.458716], [5.166168, 5.509156, 5.977936], [5.156747, 5.578919, 13.86023], [3.080748, 2.832, 6.088102], [3.071327, 2.901763, 13.970396], [3.061906, 2.971526, 21.85269], [-0.0, 0.0, 0.0], [5.514579, 0.069763, 7.882294], [5.505158, 0.139526, 15.764588], [2.752579, 2.831763, 7.882294], [2.743158, 2.901526, 15.764588], [5.51929, 0.034881, 3.941147], [5.509869, 0.104644, 11.823441], [5.500448, 0.174407, 19.705735], [2.75729, 2.796881, 3.941147], [2.747869, 2.866644, 11.823441], [2.738448, 2.936407, 19.705735], [2.765345, 5.495453, 1.866879], [2.755924, 0.041216, 9.749173], [2.746503, 0.110979, 17.631467], [5.515097, 2.687828, 1.879605], [5.505676, 2.757591, 9.761899], [5.496255, 2.827354, 17.644193], [2.749234, 0.098309, 6.015415], [2.739813, 0.168072, 13.897709], [-0.000518, 2.905934, 6.002688], [5.514061, 2.975697, 13.884982], [5.50464, 3.04546, 21.767276], [1.110516, 1.911458, 23.6842], [1.110513, 1.911394, 31.717067], [1.11051, 1.91133, 39.749934], [3.778468, 1.328255, 23.68494], [3.778465, 1.328191, 31.717807], [3.778462, 1.328127, 39.750674], [3.804376, 1.136423, 0.000415], [1.693716, 4.579409, 23.68411], [1.693713, 4.579345, 31.716977], [1.69371, 4.579281, 39.749844], [4.361667, 3.996206, 23.68485], [4.361664, 3.996142, 31.717717], [4.361661, 3.996078, 39.750584], [4.387575, 3.804374, 0.000325], [5.498643, 0.191746, 25.761499], [5.49864, 0.191682, 33.794366], [5.498637, 0.191618, 41.827233], [2.735568, 2.953925, 25.715029], [2.735565, 2.953861, 33.747896], [2.735562, 2.953797, 41.780763], [1.444596, 1.484393, 27.701253], [1.444593, 1.484329, 35.73412], [1.44459, 1.484265, 43.766987], [4.205494, 1.662302, 27.700546], [4.205491, 1.662238, 35.733413], [4.205488, 1.662174, 43.76628], [1.266687, 4.245298, 27.701371], [1.266684, 4.245234, 35.734238], [1.266681, 4.24517, 43.767105], [4.027585, 4.423207, 27.700664], [4.027582, 4.423143, 35.733531], [4.027579, 4.423079, 43.766398], [5.497541, 0.191919, 21.607551], [5.497538, 0.191855, 29.640418], [5.497535, 0.191791, 37.673285], [5.497532, 0.191727, 45.706152], [2.736612, 2.953676, 29.686888], [2.736609, 2.953612, 37.719755], [2.736606, 2.953548, 45.752622], [5.498092, 0.191832, 23.684525], [5.498089, 0.191768, 31.717392], [5.498086, 0.191704, 39.750259], [2.736092, 2.953832, 23.684525], [2.736089, 2.953768, 31.717392], [2.736086, 2.953704, 39.750259], [2.762, 2.762, 0.0], [5.49809, 0.1918, 27.700958], [5.498087, 0.191736, 35.733825], [5.498084, 0.191672, 43.766692], [2.73609, 2.9538, 27.700958], [2.736087, 2.953736, 35.733825], [2.736084, 2.953672, 43.766692], [2.736014, 0.191772, 25.769003], [2.736011, 0.191708, 33.80187], [2.736008, 0.191644, 41.834737], [5.498163, 2.9538, 25.768994], [5.49816, 2.953736, 33.801861], [5.498157, 2.953672, 41.834728], [2.736169, 0.191892, 21.600047], [2.736166, 0.191828, 29.632914], [2.736163, 0.191764, 37.665781], [2.73616, 0.1917, 45.698648], [5.498017, 2.9538, 29.632923], [5.498014, 2.953736, 37.66579], [5.498011, 2.953672, 45.698657]]}, "structure_after_relaxing_A": {"symbols": ["O", "O", "O", "O", "O", "O", "O", "O", "O", "O", "O", "O", "O", "O", "O", "O", "O", "O", "O", "O", "O", "O", "O", "O", "O", "O", "O", "O", "O", "O", "O", "O", "O", "Al", "Al", "Al", "Al", "Al", "Al", "Al", "Al", "Y", "Y", "Y", "La", "La", "La", "La", "La", "La", "La", "La", "La", "La", "La", "O", "O", "O", "O", "O", "O", "O", "O", "O", "O", "O", "O", "O", "O", "O", "O", "O", "O", "O", "O", "O", "O", "O", "O", "O", "O", "O", "O", "O", "O", "O", "O", "O", "O", "O", "O", "O", "O", "O", "Zr", "Zr", "Zr", "Ti", "Ti", "Ti", "Ti", "Ti", "Ti", "Ti", "Ti", "Ti", "Ti", "Sr", "Sr", "Sr", "Sr", "Sr", "Sr", "Sr", "Sr", "Sr", "Sr", "Sr", "Sr", "Sr"], "cell": [[5.524, 0.0, 0.0], [0.0, 5.524, 0.0], [-0.025918, 0.19164, 47.783126]], "positions": [[1.398298, 1.520685, 47.558395], [1.377242, 1.430141, 7.623683], [1.365985, 1.501918, 15.48713], [4.152672, 1.453527, 8.101114], [4.14412, 1.525903, 15.961252], [1.32755, 4.316775, 47.578682], [1.352486, 4.209999, 7.663473], [1.341286, 4.280779, 15.536382], [4.127916, 4.233385, 8.140905], [4.116597, 4.305674, 16.0099], [0.335263, 0.076337, 1.860909], [0.33899, 0.154369, 9.786652], [0.327643, 0.236485, 17.633319], [2.469838, 2.781972, 1.781914], [2.42441, 2.831526, 9.676486], [2.410989, 2.889713, 17.537154], [0.930364, 1.629929, 4.155293], [0.928141, 1.69661, 12.070459], [0.92062, 1.765966, 19.912569], [3.937383, 0.978484, 3.632255], [3.936354, 1.06127, 11.56162], [3.959324, 1.178207, 19.359317], [1.571472, 4.603634, 4.181508], [1.559383, 4.672018, 12.085261], [1.48394, 4.68565, 19.869397], [4.588218, 3.954593, 3.658178], [4.567596, 4.036679, 11.576422], [4.51242, 4.140589, 19.393126], [5.161288, 5.508085, 5.966343], [5.156747, 5.578919, 13.86023], [3.080852, 2.832487, 6.08068], [3.071327, 2.901763, 13.970396], [3.084718, 2.940436, 21.859251], [0.028154, -0.01489, -0.069651], [5.514579, 0.069763, 7.882294], [5.504013, 0.14551, 15.745815], [2.752579, 2.831763, 7.882294], [2.743288, 2.89972, 15.754207], [5.51862, 0.032366, 3.902082], [5.509869, 0.104644, 11.823441], [5.502432, 0.187429, 19.588547], [2.76356, 2.793314, 3.932101], [2.747869, 2.866644, 11.823441], [2.737334, 2.94593, 19.67707], [2.770844, 5.492304, 1.796215], [2.755924, 0.041216, 9.749173], [2.749712, 0.11228, 17.61093], [5.5187, 2.695161, 1.824375], [5.505676, 2.757591, 9.761899], [5.49829, 2.838947, 17.611973], [2.746208, 0.093459, 6.006314], [2.739813, 0.168072, 13.897709], [0.005362, 2.905942, 5.99046], [5.514061, 2.975697, 13.884982], [5.524573, 3.147773, 21.614114], [1.102232, 1.92, 23.503377], [1.110513, 1.911394, 31.717067], [1.107414, 1.919751, 39.725445], [3.760735, 1.33923, 23.933829], [3.778465, 1.328191, 31.717807], [3.779984, 1.335908, 39.780677], [4.196921, 1.381544, 0.119784], [1.623141, 4.542699, 23.582486], [1.693713, 4.579345, 31.716977], [1.701026, 4.582069, 39.729096], [4.346199, 4.0276, 23.940526], [4.361664, 3.996142, 31.717717], [4.353832, 3.999184, 39.785381], [4.163024, 4.173067, 0.14213], [5.662777, 0.249897, 25.799354], [5.49864, 0.191682, 33.794366], [5.586354, 0.202852, 41.852231], [2.566788, 2.97511, 25.769648], [2.735565, 2.953861, 33.747896], [2.660638, 2.953663, 41.797965], [1.42484, 1.52311, 27.813455], [1.444593, 1.484329, 35.73412], [1.415909, 1.540784, 43.883439], [4.169415, 1.646329, 27.669257], [4.205491, 1.662238, 35.733413], [4.173302, 1.638526, 43.716873], [1.290531, 4.283827, 27.799049], [1.266684, 4.245234, 35.734238], [1.31196, 4.293668, 43.876044], [4.065547, 4.403058, 27.654752], [4.027582, 4.423143, 35.733531], [4.067948, 4.399987, 43.706388], [5.199364, 0.095367, 21.666467], [5.439848, 0.20779, 29.652811], [5.497535, 0.191791, 37.673285], [5.34874, 0.189573, 45.783907], [2.784173, 2.971101, 29.707734], [2.736609, 2.953612, 37.719755], [2.915496, 2.976138, 45.739962], [5.464422, 0.240608, 23.701103], [5.498089, 0.191768, 31.717392], [5.5015, 0.189218, 39.789993], [2.770497, 2.984029, 23.78289], [2.736089, 2.953768, 31.717392], [2.723801, 2.951658, 39.719935], [2.723277, 2.74843, -0.171514], [5.494723, 0.142817, 27.716684], [5.498087, 0.191736, 35.733825], [5.478001, 0.150758, 43.877061], [2.713905, 2.899421, 27.745841], [2.736087, 2.953736, 35.733825], [2.739564, 2.913571, 43.716662], [2.719845, 0.141479, 25.838534], [2.736011, 0.191708, 33.80187], [2.728973, 0.172753, 41.859465], [5.506933, 2.924095, 25.836221], [5.49816, 2.953736, 33.801861], [5.500579, 2.939623, 41.861134], [2.68851, 0.3281, 21.661472], [2.742229, 0.167501, 29.655803], [2.736163, 0.191764, 37.665781], [2.729809, 0.158355, 45.735607], [5.482124, 2.933116, 29.654502], [5.498014, 2.953736, 37.66579], [5.501199, 2.921683, 45.746297]]}}, "run_times": ["r²SCAN relaxation of a strained layer in the DFT code, 4 runs (20 atoms): 37 to 154 s each on 16 vCPUs (AMD EPYC, Intel Xeon).", "r²SCAN bands and permittivity of a strained layer in the DFT code, 2 runs (20 atoms): 69 to 134 s each on 16 vCPUs (AMD EPYC).", "r²SCAN, HSE06, dielectric-dependent hybrid and spin–orbit levels of a strained layer in the DFT code, 2 runs (20 atoms): 127 to 133 s each on 16 vCPUs (AMD EPYC).", "r²SCAN relaxation of the superlattice (120 atoms): 344 s on 16 vCPUs (Intel Xeon)."]}